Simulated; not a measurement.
{"formula": "NaLaMgTeO6", "space_group": "P2_1/m", "property": "Seebeck coefficient against doping and temperature", "of": {"carriers": "electrons"}, "method": {"name": "Boltzmann equation at a constant relaxation time, on HSE06's bands with spin–orbit coupling, as our own script fitted them to its levels and r²SCAN's", "program": "The DFT code and BoltzTraP2 26.3.1", "known_error": "In our only tests with gaps over 1 eV in r²SCAN, on three oxides and TiCoSb, whose gaps reach 2.2 eV, it fell short of all 14 measured coefficients, typically by a third."}, "notes": ["BoltzTraP2 interpolated the bands from 251 k-points that symmetry leaves distinct, and misses further points near the edges by about 2 meV.", "Each mass is that of one parabolic band with as many electrons and the same conductivity or Seebeck coefficient.", "The values without an axis are for grains of all orientations side by side. In so low a symmetry the axes are the conductivity's principal ones, which are found anew at each doping and temperature.", "While one sign of carrier conducts, the coefficient depends on how the relaxation time changes with energy, and not on its length. The second set of values has scattering in proportion to the density of states, which in doped crystals missed measurements by more, nearly always falling short, and sometimes had the wrong sign.", "The highest power factor is sought among the dopings of 10¹⁷ to 10²¹ per cm³ that give the coefficient the carriers' own sign, and leave the Fermi level within 0.5 eV of the gap.", "Doping only moves the Fermi level in the static crystal's bands, which is crude at 10²¹ per cm³. Phonon drag and polarons are left out, and whether the crystal can be so doped or so heated isn't calculated.", "The remaining notes are on the crystal's structure and ground state.", "The gap in r²SCAN is typically 20 to 30% too narrow, by our tests."], "caution": "Some of these results are doubtful; see the notes after them.", "values": {"net_doping_per_cm3": [1e+18, 1e+19, 1e+20, 1e+21], "seebeck_coefficient_microvolt_per_K": {"300 K": [-402, -212, -68, null], "600 K": [-493, -298, -124, null], "900 K": [-547, -350, -166, null]}, "seebeck_coefficient_with_scattering_by_density_of_states_microvolt_per_K": {"300 K": [-351, -168, -42, null], "600 K": [-442, -249, -84, null], "900 K": [-494, -298, -119, null]}, "seebeck_coefficient_by_axis_microvolt_per_K": {"best conducting": {"300 K": [-403, -213, -68, null], "600 K": [-494, -299, -125, null], "900 K": [-548, -352, -168, null]}, "second": {"300 K": [-402, -212, -67, null], "600 K": [-492, -297, -123, null], "900 K": [-545, -348, -165, null]}, "third": {"300 K": [-402, -212, -68, null], "600 K": [-493, -298, -124, null], "900 K": [-547, -350, -165, null]}}, "conductivity_over_relaxation_time_1e18_per_ohm_m_s": {"300 K": [0.056, 0.56, 5.3, null], "600 K": [0.054, 0.54, 5.1, null], "900 K": [0.052, 0.51, 4.9, null]}, "conductivity_over_relaxation_time_by_axis_1e18_per_ohm_m_s": {"best conducting": {"300 K": [0.064, 0.63, 6.0, null], "600 K": [0.061, 0.61, 5.9, null], "900 K": [0.059, 0.59, 5.7, null]}, "second": {"300 K": [0.053, 0.53, 5.0, null], "600 K": [0.051, 0.51, 4.8, null], "900 K": [0.049, 0.49, 4.6, null]}, "third": {"300 K": [0.051, 0.5, 4.8, null], "600 K": [0.049, 0.49, 4.6, null], "900 K": [0.047, 0.47, 4.5, null]}}, "fermi_level_above_the_conduction_band_bottom_eV": {"300 K": [-0.06, 0.01, 0.15, null], "600 K": [-0.17, -0.04, 0.13, null], "900 K": [-0.3, -0.12, 0.11, null]}, "conductivity_mass_in_electron_masses": {"300 K": [0.5, 0.51, 0.53, null], "600 K": [0.52, 0.53, 0.55, null], "900 K": [0.55, 0.55, 0.57, null]}, "seebeck_mass_in_electron_masses": {"300 K": [0.49, 0.5, 0.5, null], "600 K": [0.5, 0.5, 0.51, null], "900 K": [0.5, 0.51, 0.51, null]}, "highest_power_factor_over_relaxation_time_1e10_W_per_m_K2_s": {"300 K": 2.9, "600 K": 7.9, "900 K": 14}, "doping_at_that_power_factor_per_cm3": {"300 K": 3e+19, "600 K": 8e+19, "900 K": 1e+20}, "seebeck_coefficient_at_that_power_factor_microvolt_per_K": {"300 K": -130, "600 K": -136, "900 K": -140}, "gap_of_these_bands_eV": 4.72}, "structure": {"cell": {"a": 5.569, "b": 5.542, "c": 7.86, "beta": 90.29}, "sites": [["Na", "2e", 0.2364, 0.25, 0.4993], ["La", "2e", 0.2451, 0.25, 0.0012], ["Mg", "2e", 0.7484, 0.25, 0.2682], ["Te", "2e", 0.7445, 0.25, 0.7434], ["O", "2e", 0.6695, 0.25, 0.5132], ["O", "2e", 0.8069, 0.25, 0.9931], ["O", "4f", 0.0162, 0.5051, 0.2662], ["O", "4f", 0.4951, 0.509, 0.2008]], "relaxed_in": "r²SCAN", "starting_structure": "a calculated one from the Materials Project"}, "ground_state": {"method": "r²SCAN", "program": "dft", "energy_above_hull_meV_per_atom": 0, "magnetic_order": "none"}, "notes_on_the_results": {"notes": ["The bands are r²SCAN's, corrected by a fit to HSE06's own levels at 38 k-points. Near the edges the fit misses a point that is left out of it by about 4 meV, on average.", "The bands have a gap of 4.72 eV, against a gap of 3.66 eV in r²SCAN with spin–orbit coupling. HSE06 places f bands only roughly, so these results would be unreliable if the narrow f bands of La lay near a band edge, which this calculation doesn't tell.", "Within 0.3 eV of their bottom, the conduction bands have minima at Γ (one valley).", "A null Seebeck coefficient at one doping is where the Fermi level would lie over 0.5 eV beyond the gap, which wasn't calculated."]}, "run_times": {"this_property": ["r²SCAN+SOC single point with band energies, 6 runs (20 atoms, 36 k-points): from 15 s (bands at 8 k-points) to 46 s (bands at 92 k-points) on 16 vCPUs (AMD EPYC), summing to 3.0 min.", "Gaussian-process model of a hybrid's correction to the bands, 3 runs: 3 s each on 4 vCPUs (AMD EPYC), summing to 9 s.", "HSE06+SOC single point with band energies, 3 runs (20 atoms, 18 k-points, light settings): from 92 s to 1.9 min (both of those: bands at 9 k-points) on 16 vCPUs (AMD EPYC), summing to 5.2 min.", "BoltzTraP2, band interpolation and Boltzmann transport (20 atoms, 14 bands, 251 irreducible k-points): 9 s on 4 vCPUs (AMD EPYC).", "BoltzTraP2, band interpolation and search for valleys (20 atoms, 14 bands, 251 irreducible k-points): 4 s on 4 vCPUs (AMD EPYC).", "Together these used 2.2 vCPU-hours."]}}